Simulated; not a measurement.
{"formula": "CdSeO3", "space_group": "Pnma", "property": "electronic permittivity and Born charges", "method": {"name": "HSE06 perturbation theory, with the ions held, on the structure from r²SCAN", "program": "dft", "known_error": "In our tests of HSE06 on 19 crystals without moments, the electronic permittivity was typically 2% from the measured one, and at worst 35% too low."}, "notes": ["The indices and the reflectance, at normal incidence, hold well below the gap and above the vibrations, and the polarisability is by Clausius and Mossotti's relation. A single permittivity is a mean over directions, and the single index and the reflectance follow from the mean electronic permittivity. The principal indices are listed lowest first, and the birefringence is their spread.", "Tensors have x along a and y in the plane of a and b, and a Born tensor is that of the atom at its site's listed position, with a row for each direction of the field. An element's sites are numbered in the structure's order.", "The structure's stability wasn't tested in HSE06.", "The remaining notes are on the crystal's structure and ground state.", "The gap in r²SCAN is typically 20 to 30% too narrow, by our tests."], "values": {"electronic_permittivity": 3.68, "refractive_index": 1.92, "principal_refractive_indices": [1.839, 1.956, 1.956], "birefringence": 0.117, "reflectance_below_the_gap": 0.099, "electronic_polarisability_Å3_per_formula_unit": 7.67, "electronic_permittivity_tensor": [[3.38, 0, 0], [0, 3.82, 0], [0, 0, 3.83]], "born_charges_e": [{"site": "Cd", "mean": 2.66, "tensor": [[2.62, 0.13, -0.06], [-0.14, 2.6, 0.28], [0.13, -0.31, 2.75]]}, {"site": "Se", "mean": 2.78, "tensor": [[1.81, 0, -0.52], [0, 3.34, 0], [-0.45, 0, 3.18]]}, {"site": "O1", "mean": -1.8, "tensor": [[-1.05, 0, 0.26], [0, -1.54, 0], [-0.4, 0, -2.8]]}, {"site": "O2", "mean": -1.82, "tensor": [[-1.69, 0.24, -0.02], [0.85, -2.2, -0.45], [0.28, -0.57, -1.57]]}]}, "structure": {"cell": {"a": 6.325, "b": 8.119, "c": 5.306}, "sites": [["Cd", "4a", 0, 0, 0], ["Se", "4c", 0.0293, 0.25, 0.4831], ["O", "4c", 0.0893, 0.25, 0.7971], ["O", "8d", 0.175, 0.0872, 0.3693]], "relaxed_in": "r²SCAN", "starting_structure": "a measured one from the Crystallography Open Database"}, "ground_state": {"method": "r²SCAN", "program": "dft", "energy_above_hull_meV_per_atom": 0, "magnetic_order": "none"}, "run_times": {"this_property": ["HSE06 single point (20 atoms, 12 k-points): 14 s on 16 vCPUs (AMD EPYC).", "HSE06 DFPT permittivity and Born charges with their ground state (20 atoms, 12 k-points, further k-points of its own for the field's response): 73 s on 16 vCPUs (AMD EPYC).", "Together these used 23 vCPU-minutes."]}}